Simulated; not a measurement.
{"formula": "Rb2KNaPb4", "space_group": "Cmcm", "property": "orbital make-up of the electronic states", "method": {"name": "r²SCAN, with Löwdin's projections of the states", "program": "our DFT code", "known_error": "In our tests on 61 crystals, our DFT code and VASP agreed within 0.05 eV on a centre and 1 point on a share nine times in ten, but another choice of orbitals often changes a share by 10 to 60% of itself, and typically moves a centre by 0.1 eV, or by 0.3 for an early metal's d and 0.7 for a metal's p."}, "notes": ["Our DFT code projects the states on free atoms' orbitals, made orthogonal by Löwdin's method, and our own script averages over energy, so counts and shares are approximate.", "A shell's centre is the mean energy of the middle 80% of its filled states, over all its element's atoms, and its marks are the means around their 10% and 90% points. Its count includes its share of the bonds, so a formally empty shell has one too.", "Energies are from the valence-band top, and states are counted down to −17 eV. A shell may have gaps between its marks, so its centre is a mean and needn't be a level. Weight in a distant band can pull a mark far out, and the centre too.", "The shares of the highest filled and the lowest empty state are means over any states that are degenerate with them. Those within 0.3 eV can differ, since a flatter band nearby can outweigh that state.", "These states are calculated without spin–orbit coupling, which would split Pb 6p and Rb 4p.", "The remaining notes are on the crystal's structure and ground state.", "Without spin–orbit coupling, the gap in r²SCAN of a compound of Pb, Bi or Po can be far wider than the real one, as it is in PbTe and Bi₂Te₃."], "caution": "Some of these results are doubtful; see the notes after them.", "structure": {"cell": {"a": 7.093, "b": 17.239, "c": 10.8}, "sites": [["Rb", "8f", 0, 0.3894, 0.0575], ["K", "4c", 0, 0.7508, 0.25], ["Na", "4a", 0, 0, 0], ["Pb", "8f", 0, 0.1781, 0.1078], ["Pb", "8g", 0.2306, 0.053, 0.25]], "relaxed_in": "r²SCAN", "starting_structure": "a calculated one, made by putting other elements into a structure from the Materials Project or the Crystallography Open Database and relaxing it with the learned potential PET-OMat"}, "values": {"filled_shells": {"Rb 4p": {"electrons_per_atom": 6.0, "centre_eV": -12.96, "lower_mark_eV": -13.1, "upper_mark_eV": -12.9}, "K 3p": {"electrons_per_atom": 6.0, "centre_eV": -15.87, "lower_mark_eV": -15.9, "upper_mark_eV": -15.8}, "Pb 6s": {"electrons_per_atom": 1.7, "centre_eV": -8.09, "lower_mark_eV": -10.5, "upper_mark_eV": -5.7}, "Pb 6p": {"electrons_per_atom": 2.9, "centre_eV": -1.52, "lower_mark_eV": -5.4, "upper_mark_eV": -0.7}}, "shares_within_0.3_eV_of_the_valence_band_top_percent": {"Pb 6p": 85, "Pb 6s": 7, "the rest": 8}, "shares_within_0.3_eV_of_the_conduction_band_bottom_percent": {"Pb 6p": 43, "Pb 6s": 14, "the rest": 42}, "shares_of_the_highest_filled_state_percent": {"Pb 6p": 85, "Pb 6s": 8, "the rest": 7}, "shares_of_the_lowest_empty_state_percent": {"Pb 6p": 34, "Pb 6s": 16, "the rest": 50}}, "ground_state": {"method": "r²SCAN", "program": "our DFT code", "energy_above_hull_meV_per_atom": 9, "magnetic_order": "none"}, "notes_on_the_results": {"notes": ["The highest energy at which Rb 4p holds most of the states is −12.84 eV, and the next band begins 2.20 eV above that. The highest energy at which K 3p holds most of the states is −15.79 eV, and the next band begins 2.65 eV above that.", "The rest of the states lies in shells that aren't named, such as most elements' outer s, or in no orbital, as between the atoms. At the conduction-band bottom it is so large that the named shells are a poor description. Most metals' empty p shells aren't projected on, so their neighbours' counts and shares take in part of that weight."]}, "run_times": {"this_property": ["Our DFT code, r²SCAN single point with density of states (16 atoms, 75 k-points, 405-point k-mesh for the density of states): 84 s on 16 vCPUs (Intel Xeon)."]}}